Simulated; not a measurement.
{"title": "GeH₂* → Ge* + H₂(g), bridging the two atoms of one dimer (Si and Si) on otherwise H-covered Si(001)-2×1", "sort": "elimination from an adsorbed fragment", "process": "epitaxy on Si from the vapour, or its doping, pretreatment or contamination", "equation": "GeH₂* → Ge* + H₂(g)", "surface": "H-covered Si(001)-2×1: rows of dimers, eight to a cell. Each dangling bond bears H, except at the reacting site. The site is the two atoms of one dimer (Si and Si), which the group bridges. In the equation, * marks a group on the surface.", "series": [{"series": "elimination from an adsorbed fragment, as the reaction changes (crystal: Si; face: (001)-2×1; cover of the other sites: H; bridging the two atoms of one dimer (Si and Si))", "what_changes": "the reaction", "here": "GeH₂* → Ge* + H₂(g)"}, {"series": "elimination from an adsorbed fragment, as the cover of the other sites changes (reaction: GeH₂* → Ge* + H₂(g); crystal: Si; face: (001)-2×1; bridging the two atoms of one dimer (Si and Si))", "what_changes": "the cover of the other sites", "here": "H"}, {"series": "elimination from an adsorbed fragment, as the crystal changes (reaction: GeH₂* → Ge* + H₂(g); face: (001)-2×1; cover of the other sites: H; site: the two atoms of one dimer, bridged)", "what_changes": "the crystal", "here": "Si, bridging the two atoms of one dimer (Si and Si)"}, {"series": "elimination from an adsorbed fragment, as the site changes (reaction: GeH₂* → Ge* + H₂(g); crystal: Si; face: (001)-2×1; cover of the other sites: H)", "what_changes": "the site", "here": "bridging the two atoms of one dimer (Si and Si)"}, {"series": "elimination from an adsorbed fragment, as the top layers change (reaction: GeH₂* → Ge* + H₂(g); crystal: Si; face: (001)-2×1; cover of the other sites: H; site: the two atoms of one dimer, bridged)", "what_changes": "the top layers", "here": "the crystal's own, bridging the two atoms of one dimer (Si and Si)"}], "method": {"slab": "The slab has 7 atomic layers, and was built at the bulk's r²SCAN+rVV10 lattice constants. Its lowest two layers are held, as is the underside's ending of H. The top's reconstruction and cover were chosen, and weren't tested against others. For this record DFT relaxed all but the 64 held atoms of the slab's 161 (GeSi₁₁₂H₄₈), in a periodic cell of 15.37 by 15.37 Å at 90° (2.36 nm²) that is 25 Å high.", "dft": "Plane-wave PAW DFT in our DFT code, with a cutoff of 510 eV (around which the plane waves fade out), the single k-point (0.25, 0.25), Gaussian smearing of 0.02 eV and a dipole correction. Each gas is one molecule in a box, at the same cutoff. Structures were converged on r²SCAN+rVV10's own forces, to 0.03 eV/Å unless a doubt says otherwise, by our optimiser, in which a learned potential only chooses the next point. Each energy is then a single point with a search for lower electronic states, magnetic ones included. The values in HSE06-D3(BJ), rev-vdW-DF2 and RPBE are such single points on r²SCAN+rVV10's structures, and not those methods' own minima or saddles. RPBE has no dispersion term, so can put a state that dispersion binds, as it does a large adsorbed molecule, far too high.", "search": "Paths were searched with the potential PET-MAD (PET-MAD-S 1.6, learned from r²SCAN without spin), with D3(BJ) added. From 2 choices of reacting atoms it relaxed 307 poses with the bonds half made, tried to climb from 25 of them to saddles, and drove the bonds from 30 other starts, and found 50 paths, repeats included. 5 of the lowest paths were then tried in DFT. A path, or another reaction altogether, may exist.", "zero_point_terms": "They are harmonic, from the vibrations of 5 atoms at and around the reacting bonds, with all the others held. Each is for r²SCAN+rVV10's own states, and needn't suit a method whose value is between others.", "warnings": "The optimiser's points go through the program's interface for dynamics, which can warn of a trajectory's energy whenever the search jumps to an unrelated structure. A real change of electronic state at a given structure shows against its single point, and is then listed as a doubt."}, "known_errors": ["This sort of step hasn't been checked against measurements. Where 17 of our saddles' energies from the gas were set against experiments, mostly for small molecules on silicon and metals, r²SCAN+rVV10 was off by 0.38 eV on average (70% of their mean size), and too low in 16. On the same structures the error was 0.30 eV (55%) in rev-vdW-DF2, 0.28 eV (51%) in RPBE.", "In 94 random steps of this kind, a second search with two to four times the tries found a path more than 0.1 eV lower, or one with no barrier, in 6, where barriers averaged 1.0 eV. Six slower ones hadn't ended, and neither search can find a mechanism that wasn't among its routes.", "On our structures, mostly of non-metals, VASP's single points repeated 133 of r²SCAN+rVV10's barriers to 0.008 eV on average (1% of their mean size), and 159 reaction energies to 0.012 eV (1%). A finer k-mesh moved such values by under 0.01 eV on average (under 1%), and by 0.17 eV at most.", "Energies are electronic ones, extrapolated to no smearing, with no zero-point, thermal or entropy terms and no spin–orbit coupling. They hold for this slab and coverage, and the slab's size wasn't varied for this case."], "reacting_bonds": {"where_the_product's_search_began": "the group's H leaves with one of its own H atoms", "bonds_to_form": ["H160–H161"], "bonds_to_break": ["Ge159–H160", "Ge159–H161"]}, "outcome": "No path for this step was found, so the barrier is unknown. One search ended thus: “It reacted in another way first.” The product is the lowest that a separate search with the potential found, relaxed by DFT.", "values": [{"quantity": "barrier", "definition": "No path was found.", "eV": null}, {"quantity": "reaction energy", "definition": "The energy of the products apart less that of the surface before the step. It's negative where the step releases energy.", "eV": {"r²SCAN+rVV10": 1.0, "HSE06-D3(BJ)": 1.01, "rev-vdW-DF2": 0.66, "RPBE": 0.59}, "agreement": "The slab's 3 methods with dispersion agree on the sign, and span 0.35 eV, or 35% of r²SCAN+rVV10's value. RPBE, without dispersion, has the same sign as r²SCAN+rVV10.", "zero_point_term_to_add_eV": {"r²SCAN+rVV10": -0.13}}], "states": {"about": "All of these are r²SCAN+rVV10's, unless a key names another method. An atom's number is its place in the cell, and a bonded neighbour is any atom within about 1.3 times the sum of the covalent radii, which at a saddle can be a mere contact. Energies count from the surface before the step, with any arriving gas far away. Stiff vibrations are the harmonic ones above 1300 cm⁻¹, of the atoms around the reacting bonds alone. Bader's charges are left out where their basins were doubtful, and on a slab with covalent bonds between like atoms, where their signs can mislead. Löwdin's are on another scale, and are too positive by the electrons that their orbitals miss, as their mean shows. A slab's gap and edges are those of the whole thin slab at its k-points, surface states and underside included, so they aren't the material's own. Those points omit Γ, so they can overstate even the slab's gap, and serve only to compare states. Where a molecule has no bound empty level, its LUMO is a state of its box. The dipole is the whole cell's, and is positive where its positive end is on top.", "in_order": [{"state": "the surface before the step", "is": "a minimum", "energy_eV": 0.0, "lengths_Å": {"H160–H161": 2.54, "Ge159–H160": 1.52, "Ge159–H161": 1.52}, "stiff_vibrations_per_cm": [2100, 2131], "bonded_neighbours_Å": {"Ge159": "H160 1.52, H161 1.52, Si12 2.37, Si11 2.38", "H160": "Ge159 1.52", "H161": "Ge159 1.52"}, "loewdin_charges_e": {"Ge159": 0.18, "H160": -0.01, "H161": -0.01, "mean of all atoms": 0.04}, "gap_eV": {"r²SCAN+rVV10": 1.91, "HSE06-D3(BJ)": 2.33}, "band_edges_from_the_vacuum_eV": {"r²SCAN+rVV10": {"highest_filled": -5.25, "lowest_empty": -3.34}, "HSE06-D3(BJ)": {"highest_filled": -5.46, "lowest_empty": -3.13}}, "dipole_e_Å": 0.29}, {"state": "the surface after the step", "is": "a minimum", "bonded_neighbours_Å": {"Ge159": "Si11 2.37, Si12 2.37"}, "loewdin_charges_e": {"Ge159": 0.08, "mean of all atoms": 0.04}, "gap_eV": {"r²SCAN+rVV10": 0.99, "HSE06-D3(BJ)": 1.38}, "band_edges_from_the_vacuum_eV": {"r²SCAN+rVV10": {"highest_filled": -5.0, "lowest_empty": -4.01}, "HSE06-D3(BJ)": {"highest_filled": -5.16, "lowest_empty": -3.78}}, "dipole_e_Å": 0.23}, {"state": "the leaving gas", "is": "a molecule of H₂", "lengths_Å": {"H160–H161": 0.74}, "stiff_vibrations_per_cm": [4434], "bonded_neighbours_Å": {"H160": "H161 0.74", "H161": "H160 0.74"}, "loewdin_charges_e": {"H160": 0.04, "H161": 0.04, "mean of all atoms": 0.04}, "homo_lumo_gap_eV": {"r²SCAN+rVV10": 10.91, "HSE06-D3(BJ)": 11.49}}]}, "structures": {"about": "Positions in Å of the reacting groups and the atoms that hold them, with the vacuum along +z. The slab is periodic in its plane, so two bonded atoms may be printed a cell apart. The minima and saddles are r²SCAN+rVV10's.", "the surface before the step": "Si11 8.40 7.69 14.89; Si12 10.82 7.69 14.89; Ge159 9.61 7.68 16.93; H160 9.61 8.95 17.79; H161 9.61 6.41 17.77", "the surface after the step": "Si11 8.33 7.69 14.99; Si12 10.89 7.69 14.99; Ge159 9.61 6.73 16.73"}, "run_times": ["relaxations with the learned potential PET-MAD and D3(BJ) (161 atoms): 42 s on 8 vCPUs (AMD EPYC).", "search for the step's paths with the learned potential PET-MAD and D3(BJ), 2 runs (161 atoms): 1,554 to 2,843 s each on 16 vCPUs (AMD EPYC, Intel Xeon).", "r²SCAN+rVV10 relaxation in our DFT code, with the learned potential PET-MAD choosing the steps, 2 runs (159 to 161 atoms): 73 to 133 s each on 16 vCPUs (AMD EPYC).", "r²SCAN+rVV10 single point in our DFT code, with a search for lower electronic states, 3 runs (159 to 161 atoms): 136 to 1,175 s each on 16 vCPUs (AMD EPYC, Intel Xeon).", "r²SCAN+rVV10 search for saddles and their ends in our DFT code, with the learned potential PET-MAD choosing the steps, 2 runs (161 atoms): 2,755 to 3,180 s each on 16 vCPUs (AMD EPYC).", "search for the lowest product with the learned potential PET-MAD and D3(BJ) (161 atoms): 129 s on 16 vCPUs (Intel Xeon).", "r²SCAN+rVV10 relaxation of a molecule in our DFT code, with the learned potential PET-MAD choosing the steps (2 atoms): 8 s on 8 vCPUs (AMD EPYC).", "r²SCAN+rVV10 single point of a molecule in our DFT code, with a search for lower electronic states (2 atoms): 13 s on 8 vCPUs (AMD EPYC).", "rev-vdW-DF2 single point of a molecule in our DFT code, with a search for lower electronic states (2 atoms): 9 s on 8 vCPUs (AMD EPYC).", "RPBE single point of a molecule in our DFT code, with a search for lower electronic states (2 atoms): 5 s on 8 vCPUs (AMD EPYC).", "HSE06-D3(BJ) single point of a molecule in our DFT code, with a search for lower electronic states (2 atoms): 8 s on 8 vCPUs (AMD EPYC).", "rev-vdW-DF2 single point in our DFT code, with a search for lower electronic states, 2 runs (159 to 161 atoms): 87 to 108 s each on 16 vCPUs (AMD EPYC).", "RPBE single point in our DFT code, with a search for lower electronic states, 2 runs (159 to 161 atoms): 71 to 92 s each on 16 vCPUs (AMD EPYC).", "HSE06-D3(BJ) single point in our DFT code, with a search for lower electronic states (161 atoms): 21 s on one H100.", "HSE06-D3(BJ) single point in our DFT code, with a search for lower electronic states (159 atoms): 22 s on one H200.", "r²SCAN+rVV10 force constants by finite differences in our DFT code, 2 runs (159 to 161 atoms): 227 to 351 s each on 16 vCPUs (AMD EPYC).", "r²SCAN+rVV10 force constants by finite differences in our DFT code (2 atoms): 19 s on 8 vCPUs (AMD EPYC)."]}